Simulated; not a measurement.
{"formula": "Zr2Co3Ge", "space_group": "P6_3/mmc", "property": "magnetic moments under pressure", "method": {"name": "r²SCAN, from cells of slightly less and more volume with the shape and atoms relaxed, at 0 K", "program": "dft", "known_error": "In our tests of r²SCAN on three strongly magnetic metals, the net moment's fall with pressure was within 12% of the measured one in two of them, but three times too small in YFe₂, and in 29 crystals whose d ln m/d ln V was 1 or more, another meta-GGA found no magnetic order in half, and typically differed by a factor of two in the rest."}, "notes": ["The remaining notes are on the crystal's structure and ground state.", "r²SCAN puts the magnetic metals Cr, Fe and Co too low in energy beside many of their compounds, so one that has been made can seem unstable, most of all where that element is among its competing phases."], "caution": "Some of these results are doubtful; see the notes after them.", "values": {"log_moment_slope_with_log_volume": 18.0, "hydrostatic_bulk_modulus_GPa": 143}, "structure": {"cell": {"a": 5.037, "c": 7.701}, "sites": [["Zr", "4f", "1/3", "2/3", 0.0624], ["Co", "6h", 0.8288, 0.6576, 0.25], ["Ge", "2a", 0, 0, 0]], "relaxed_in": "r²SCAN", "starting_structure": "a calculated one from the Open Quantum Materials Database"}, "ground_state": {"method": "r²SCAN", "program": "dft", "energy_above_hull_meV_per_atom": 95, "magnetic_order": "antiferromagnetic", "kind_of_order_is_decided_in_this_method": false}, "notes_on_the_results": {"notes": ["With 2% less and more volume (steps of 0.02 in ln V), and the shape and atoms relaxed, in the same magnetic order, the pressure changes by +3.07 and −2.66 GPa, which is a bulk modulus of 143 GPa. Each 1% of volume changes a by 0.32% and c by 0.35%.", "The integral of the spin density's size, which is 0.38 μB per atom, changes by −39.00% when squeezed and by +32.82% when stretched, so d ln m/d ln V is 17.96.", "Its elastic constants didn't settle whether the structure is mechanically stable, and these results are for it with its symmetry kept.", "The remaining notes are on the crystal's structure and ground state.", "The magnetic order is undecided, since the lowest states are too close to rank with confidence. DFT often gives a metal weak moments that the real one lacks, so this one's may not be real."]}, "run_times": {"this_property": ["r²SCAN relaxation in a fixed cell, 10 runs (24 atoms, 280 k-points, spin-polarised): from 73 s (3 steps) to 4.2 min (4 steps) on 16 vCPUs, summing to 28 min."]}}